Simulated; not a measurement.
{"formula": "ZnO", "space_group": "P6_3mc", "property": "point defect", "of": {"defect": "interstitial O"}, "method": {"name": "DD-RSH-CAM supercell at one k-point, with the atoms relaxed from where r²SCAN left them after a search in PBEsol, and corrected for its size, with r²SCAN's changes of energy in a larger supercell of 140 atoms", "program": "VASP 6.6.1, with our DFT code for the band gap and the permittivities, and pydefect 0.10.1 for the correction", "known_error": "This sort of defect wasn't checked systematically, but donors' levels deeper than 0.1 eV were 0.4 eV from measured ones on average, and anion vacancies' 0.2 eV; those tests had no larger supercell and no relaxation in the hybrid."}, "notes": ["Charges from +2 to −2 were calculated, in a supercell of 72 atoms whose images lie 9.7 Å apart. There, at one mean-value k-point, away from Γ, VASP relaxed 20 defect structures with PBEsol, and then, with r²SCAN, the best at each charge that the defect held. A relaxation stops, often at its first step in the second functional, once it is predicted to gain under 4 meV more in the first or 8 meV in the second, and that gain is counted. One that runs out of steps may have up to 50 meV left. The size correction (after Kumagai and Oba) uses a static permittivity of 8.8 to 9.7 by axis.", "Each charge's spin was chosen in PBEsol, at a k-point that splits degenerate levels, so a higher one may be the true one. Only the nearest neighbours are listed, so longer bonds may be left out.", "In our tests on nine oxides of Zn, Cd or main-group metals, DD-RSH-CAM's gap was always wider than the measured one, by 0.7 eV on average. So this gap may be too wide, and levels may lie nearer one edge or both than is given.", "The remaining notes are on the crystal's structure and ground state.", "The gap of an oxide of Zn, Cd, In or tetravalent Sn in r²SCAN is often half the real one."], "caution": "Some of these results are doubtful; see the notes after them.", "values": {"host_band_gap_eV": 3.92, "stable_charges": [1, 0, -2], "transition_levels": [{"charges": "+1/0", "above_valence_band_eV": 1.67, "below_conduction_band_eV": 2.25}, {"charges": "0/-2", "above_valence_band_eV": 3.91, "below_conduction_band_eV": 0.01}], "capture_of_a_carrier": {"charge_before": 1, "captures": "electron", "zero_phonon_line_eV": 2.25, "relaxation_energy_eV": 1.42, "mean_phonon_energy_meV": 108, "huang_rhys_factor": 13.2, "classical_barrier_to_nonradiative_capture_eV": 0.12, "emission_peak_if_radiative_eV": null, "emission_width_at_300_K_eV": null}}, "structure": {"cell": {"a": 3.235, "c": 5.212}, "sites": [["Zn", "2b", "1/3", "2/3", 0], ["O", "2b", "1/3", "2/3", 0.3795]], "relaxed_in": "r²SCAN", "starting_structure": "a measured one from the Crystallography Open Database"}, "ground_state": {"method": "r²SCAN", "program": "our DFT code", "energy_above_hull_meV_per_atom": 0, "magnetic_order": "none"}, "notes_on_the_results": {"notes": ["VASP then relaxed the perfect cell and six of the defect's structures in DD-RSH-CAM, on the same lattice. The perfect cell's atoms moved by up to 0.01 Å, which gained 0.01 eV, and the defect's structures were given the same moves beforehand. The valence-band top is the perfect cell's highest level, moved by r²SCAN's step from its k-point to the true top, and the gap of 3.9 eV is DD-RSH-CAM's by our DFT code. DD-RSH-CAM's share of exact exchange falls from 100% at short range to 23% at long range, which is the inverse of the crystal's electronic permittivity, and is half way between at 0.3 Å.", "With r²SCAN, VASP also relaxed the states that are stable or nearly so in a larger supercell, of 140 atoms whose images lie 12.4 Å apart, and corrected them likewise. That changed their energies by −0.09 eV at +1, −0.08 eV at 0, −0.13 eV at −1 and −0.31 eV at −2. DD-RSH-CAM wasn't run in that cell, and its energies at those charges are given the same changes.", "As the Fermi level rises through the gap, the defect's charge goes from +1 to 0, then −2. (+1/0) lies 1.67 eV above the valence-band top and 2.25 eV below the conduction-band bottom. (0/−2) lies 3.91 eV above the valence-band top and 0.01 eV below the conduction-band bottom. It takes more than one electron at once (negative U), and there the charge −1 lies 0.33 eV higher.", "Counting from the valence-band top, the study from r²SCAN's energies, in HSE06's gap of 2.5 eV, has (0/−2) at 2.47 eV. That puts (0/−2) 0.05 eV below HSE06's conduction-band bottom.", "At a charge of −2, it has 6 Zn at 1.96 to 2.33 Å. At a charge of 0, it has 1 O at 1.42 Å, and one O atom has moved 0.7 Å away from it. At a charge of +1, with one unpaired electron and 89% of the atoms' spin on two O, it has 1 O at 1.30 Å.", "At a charge of +2 it can rearrange, but the best such structure that was found misses being stable by 0.26 eV where it comes nearest: it has 2 O at 1.42 Å, and one O atom has moved 0.8 Å towards it.", "The defect's own relaxation in DD-RSH-CAM gained 5.28 eV at +2, 0.64 eV at +1, 0.06 eV at 0, 0.31 eV at −1 and 0.07 eV at −2.", "At a charge of +1 the defect can capture an electron from the conduction-band bottom, which frees 2.25 eV. The atoms then move, by 2.6 amu^½ Å in mass-weighted distance, and give 1.42 eV to phonons, so the emission peaks at 0.82 eV. Of that relaxation, 0.29 eV is the correction for the cell's size, mostly for the ions' polarisation beyond it. The motion and its forces are only those within the cell. By the forces that set off that motion, the phonons' mean energy is 108 meV, and so the Huang–Rhys factor is 13. That makes the band 0.92 eV wide at half its height in the cold, and 0.94 eV at 300 K. The two states' parabolas cross 0.12 eV up, which is the classical barrier to capture without light. Any error in DD-RSH-CAM's gap passes into these energies. Stiff modes rule the phonons' mean energy, so the Huang–Rhys factor is a lower bound. By these energies so much of what the capture frees goes to phonons that it would hardly give light, so its peak and width are only for information. This hybrid's light wasn't checked against measurement.", "That near the conduction-band bottom, and at so high a charge, (0/−2) may not lie in the gap at all, given the error of the correction for the cell's size."]}, "run_times": {"this_property": ["Our DFT code, r²SCAN DFPT permittivity and Born charges with their ground state (4 atoms, 600 k-points, 600-point k-mesh for the density and further k-points of its own for the field's response): 21 s on 4 vCPUs (Intel Xeon).", "Our DFT code, RPA@r²SCAN dielectric matrix at one q-point with its ground state (4 atoms, 18 k-points, 424 empty bands, 150 eV screening cutoff): 4 s on 4 vCPUs (Intel Xeon).", "Our DFT code, DD-RSH-CAM single point (4 atoms, 405 k-points): 11 s on 16 vCPUs (Intel Xeon).", "Our DFT code, DD-RSH-CAM's screened stand-in single point with band energies (4 atoms, 405 k-points, bands at 1 k-point): 10 s on 16 vCPUs (Intel Xeon).", "Our DFT code, r²SCAN single point (4 atoms, 245 k-points): 4 s on 4 vCPUs (Intel Xeon Platinum 8488C).", "Our DFT code, HSE06 single point with band energies (4 atoms, 405 k-points, bands at 1 k-point): 16 s on 16 vCPUs (AMD EPYC).", "Our DFT code, r²SCAN single point with band energies (4 atoms, 486 k-points, bands at 4 k-points): 6 s on 4 vCPUs (Intel Xeon Platinum 8488C).", "Our DFT code, r²SCAN DFPT Γ-point phonons, permittivity and Born charges with their ground state (4 atoms, 600 k-points, 600-point k-mesh for the density and further k-points of its own for the field's response): 44 s on 4 vCPUs (Intel Xeon).", "pydefect, finite-size charge corrections, 34 runs: 2 to 5 s each on 4 vCPUs, summing to 86 s.", "Its runs, timed or not, include those on the perfect crystal, and the semilocal search for the defect's structures."]}}